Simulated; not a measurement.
{"formula": "VPt2", "space_group": "Immm", "property": "phonon spectrum", "method": {"name": "harmonic phonons by finite displacements in r²SCAN", "program": "The DFT code for the forces and phonopy 4.13 for the interpolation, with our own scripts for the force constants and sums", "known_error": "In our tests on crystals that r²SCAN makes magnetic metals, the highest optical frequency at Γ, without any longitudinal shift, was typically 4% from the measured one and at worst 19% (12 crystals), but it gave a stable ferromagnet (hcp Co) a large imaginary mode in two programs."}, "notes": ["The force constants are from frozen waves at 9 distinct wavevectors, on a superlattice that is at least 9 Å across.", "Its magnetic state has less symmetry than its space group, as has any distortion that comes with it, which can split modes, and where it makes two kinds of one named point, the softer is listed.", "The electrons are smeared by 0.15 eV, which weakens any anomaly that comes from the Fermi surface.", "On a superlattice under 10 Å across the displacements may be off by 5% or more, since it has few of the long waves on which they rest.", "The sums over the modes are given whether or not the crystal survives to each temperature, and leave out anharmonicity, thermal expansion, the electrons' part and the spins' part.", "The k-points can move a metal's low modes far: in our tests a denser mesh raised one by half in one metal, and made a large imaginary one real in another.", "The spectrum is that of this magnetic state, and weak moments that the real metal lacks could hide an instability.", "An instability that the Fermi surface causes between the calculated wavevectors could be missed, as could a weak one to a uniform strain.", "The Debye temperature is that of a Debye spectrum with the same mean frequency, and can lie far from the usual one, which rests on the sound waves.", "The dispersion's lines are in the reciprocal axes of the conventional cell, and run from Γ up to the wave that doubles the primitive cell. A point with * is interpolated, which is least sure for the lowest branches, and can make a real mode imaginary. On a superlattice under 10 Å across, a low mode with * can be off by half or more, as one was in our test of HfVGe. The moments make some equivalent directions unlike. Each line is only one of those, and its indices don't say which.", "Wavevectors q are in the reciprocal axes of the conventional cell.", "The values leave out spin–orbit coupling."], "caution": "The crystal's structure or ground state is in some doubt; see the notes after the results.", "values": {"has_imaginary_modes": false, "highest_frequency_cm-1": 274, "optical_frequencies_at_gamma_cm-1": [105, 147, 168, 176, 189, 229], "frequencies_at_zone_boundary_cm-1": {"q = (0, 0, 1)": [65, 89, 97, 120, 135, 155, 168, 239, 240], "q = (0, 1/2, 1/2)": [80, 82, 90, 91, 156, 163, 166, 222, 274], "q = (1/2, 1/2, 0)": [101, 101, 109, 160, 175, 176, 189, 211, 238], "q = (1/2, 0, 1/2)": [105, 111, 123, 144, 177, 178, 207, 241, 248]}, "dispersion_cm-1": {"(ζ, 0, 0)": {"ζ = 0": [0, 0, 0, 105, 147, 168, 176, 189, 229], "ζ = 1/4*": [71, 81, 126, 135, 136, 169, 186, 206, 228], "ζ = 1/2*": [103, 111, 123, 148, 169, 183, 207, 241, 248], "ζ = 3/4*": [91, 94, 131, 135, 145, 161, 213, 232, 237], "ζ = 1": [65, 89, 97, 120, 135, 155, 168, 239, 240]}, "(0, ζ, 0)": {"ζ = 0": [0, 0, 0, 105, 147, 168, 176, 189, 229], "ζ = 1/4*": [57, 64, 88, 97, 132, 165, 170, 204, 250], "ζ = 1/2*": [65, 82, 91, 111, 140, 163, 175, 222, 273], "ζ = 3/4*": [64, 69, 97, 118, 139, 167, 171, 235, 259], "ζ = 1": [65, 89, 97, 120, 135, 155, 168, 239, 240]}, "(0, 0, ζ)": {"ζ = 0": [0, 0, 0, 105, 147, 168, 176, 189, 229], "ζ = 1/4*": [23, 32, 42, 104, 146, 168, 175, 197, 231], "ζ = 1/2*": [43, 60, 79, 102, 142, 168, 169, 215, 234], "ζ = 3/4*": [59, 80, 99, 107, 138, 161, 168, 233, 237], "ζ = 1": [65, 89, 97, 120, 135, 155, 168, 239, 240]}}, "density_of_states": {"bin_width_cm-1": 20, "percent_of_modes": [0, 0, 2, 6, 11, 15, 8, 10, 17, 6, 9, 9, 6, 1]}, "mean_frequency_cm-1": 154, "mean_frequency_by_element_cm-1": {"V": 212, "Pt": 125}, "debye_temperature_of_the_mean_frequency_K": 296, "widest_gap_cm-1": 0, "zero_point_energy_meV_per_atom": 28.7, "vibrational_free_energy_meV_per_atom": {"50 K": 28, "100 K": 24, "200 K": 5, "298 K": -26, "600 K": -165, "1000 K": -407}, "vibrational_entropy_J_per_K_mol_atoms": {"50 K": 3.3, "100 K": 11.7, "200 K": 25.5, "298 K": 34.8, "600 K": 51.7, "1000 K": 64.4}, "isochoric_heat_capacity_J_per_K_mol_atoms": {"50 K": 7.6, "100 K": 16.7, "200 K": 22.3, "298 K": 23.7, "600 K": 24.6, "1000 K": 24.8}, "isochoric_specific_heat_at_298_K_J_per_g_K": 0.161, "mean_on_site_force_constant_N_per_m": {"V": 139, "Pt": 198}, "rms_displacement_along_one_axis_at_298_K_Å": {"V": 0.065, "Pt": 0.059}, "rms_displacement_along_one_axis_at_0_K_Å": {"V": 0.041, "Pt": 0.028}, "rms_displacement_by_axis_at_298_K_Å": {"V": {"a": 0.068, "b": 0.059, "c": 0.068}, "Pt": {"a": 0.057, "b": 0.061, "c": 0.058}}}, "structure": {"cell": {"a": 2.728, "b": 3.827, "c": 8.36}, "sites": [["V", "2a", 0, 0, 0], ["Pt", "4i", 0, 0, 0.3382]], "relaxed_in": "r²SCAN", "starting_structure": "a measured one from the Crystallography Open Database"}, "ground_state": {"method": "r²SCAN", "program": "dft", "energy_above_hull_meV_per_atom": 0, "magnetic_order": "antiferromagnetic"}, "notes_on_the_results": {"notes": ["The zone's boundary is listed only where a wave doubles the cell. The softest mode there has 100% of its kinetic energy on Pt, and moves the atoms mostly along a. Pt moves furthest.", "The spectrum has no gap wider than 6 cm⁻¹.", "The forces are those of its calculated antiferromagnetic order at 0 K.", "The remaining notes are on the crystal's structure and ground state.", "Only some starts reach its moments, and DFT often gives such a metal moments that the real one lacks, so this one's may not be real."]}, "run_times": {"this_property": ["r²SCAN single point, 44 runs (spin-polarised): from 45 s (6 atoms, 12×12×12 k-mesh) to 8.1 min (12 atoms, 864 k-points) on 16 vCPUs, summing to 2.6 h.", "phonopy, phonon spectrum and thermal properties from given force constants (3 atoms): 2 s on 4 vCPUs (Intel Xeon).", "phonopy, phonon density of states from given force constants (3 atoms): 2 s on 4 vCPUs (Intel Xeon).", "phonopy, phonon dispersion from given force constants (3 atoms): 1 s on 4 vCPUs (Intel Xeon).", "Together these used 41 vCPU-hours."]}}